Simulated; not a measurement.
{"formula": "BiMo2F11", "space_group": "Ibam", "property": "effective masses", "method": {"name": "r²SCAN+U without spin–orbit coupling or phonons, as the bare bands' conductivity masses, averaged over each edge's carriers at 300 K", "program": "The DFT code and BoltzTraP2 26.3.1"}, "notes": ["A carrier's mass is the harmonic mean over directions.", "The distance to the next band is the least at one k-point, among the states within 0.1 eV of the edge.", "Spin–orbit coupling on its heavy atoms can change the masses markedly.", "The moments are held in their order, which a real crystal may have lost at 300 K. Another order, even of nearly the same energy, can halve or double a heavy mass.", "Values are capped at 50 mₑ. A heavier mass is only rough, and the interpolation's noise can make it far too light.", "These masses can depend strongly on the U, and with the same U two codes differed by a quarter in one of our tests. Real carriers in such a crystal may hop as small polarons, which are left out.", "The remaining notes are on the crystal's structure and ground state.", "The gap in r²SCAN+U may be too narrow, but a U on Mo or W can also open a gap in a crystal that is really a metal.", "r²SCAN+U can choose the wrong magnetic order, or give one to a crystal that really has none."], "caution": "Some of these results are doubtful; see the notes after them.", "structure": {"cell": {"a": 7.585, "b": 9.803, "c": 10.862}, "sites": [["Bi", "4a", 0, 0, 0.25], ["Mo", "8j", 0.1376, 0.3201, 0], ["F", "4d", 0.5, 0, 0], ["F", "8j", 0.1319, 0.7189, 0], ["F", "16k", 0.0985, 0.19, 0.1387], ["F", "16k", 0.2391, 0.0703, 0.3716]], "relaxed_in": "r²SCAN+U (U = 2.7 eV on Mo)", "starting_structure": "a calculated one from the Alexandria database"}, "values": {"electron_mass_mₑ": 4.2, "electron_masses_by_direction_mₑ": {"along b": 2.4, "along a": 3.7, "along c": 31}, "electron_density_of_states_mass_mₑ": 6.6, "effective_density_of_conduction_states_at_300_K_per_cm3": 4.2e+20, "distance_to_the_next_conduction_band_of_its_spin_eV": 0.0, "hole_mass_mₑ": 7.4, "hole_masses_by_direction_mₑ": {"along b": 3.8, "along c": 7.2, "along a": "over 50"}, "hole_density_of_states_mass_mₑ": 7.0, "effective_density_of_valence_states_at_300_K_per_cm3": 4.6e+20, "distance_to_the_next_valence_band_of_its_spin_eV": 0.0}, "ground_state": {"method": "r²SCAN+U", "program": "dft", "energy_above_hull_meV_per_atom": 14, "magnetic_order": "antiferromagnetic"}, "notes_on_the_results": {"notes": ["Holes: 3.84 mₑ along b, 7.22 along c and 110 along a, with a harmonic mean of 7.36. Their density-of-states mass, with all bands and valleys, is 6.98 mₑ. At the edge's own wavevector, the next band of its spin lies 0.13 eV lower. Among the states within 0.1 eV of the edge, that vertical distance falls to zero.", "The magnetic cell is twice as large as the crystal's primitive cell. That folds the bands, so the next band can be the same one, brought from another wavevector."], "on_the_method": {"known_error": "We have no test on magnets or on bands as narrow as its electrons' and holes', whose masses depend strongly on the functional and the U, and whose real carriers often hop as small polarons."}}, "run_times": {"this_property": ["r²SCAN+U single point with band energies, 8 runs (56 atoms, 48 k-points, spin-polarised): from 32 s (bands at 1 k-point) to 5.1 min (bands at 228 k-points) on 16 vCPUs (AMD EPYC), summing to 27 min.", "BoltzTraP2, band interpolation and Boltzmann transport (56 atoms, 24 bands, 344 irreducible k-points): 5 s on 4 vCPUs (AMD EPYC).", "Together these used 7.2 vCPU-hours."]}}